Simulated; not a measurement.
{"formula": "FeAmO3", "space_group": "Pnma", "property": "refractive index and optical absorption", "method": {"name": "r²SCAN+U by independent particles, moved to HSE06's gap, without excitons, local fields, phonons or spin–orbit coupling", "program": "dft", "known_error": "We have no test on magnets, and in our tests on 54 other crystals with direct gaps over 1.2 eV, it missed the refractive index measured below the gap by 3% on average."}, "notes": ["Spin–orbit coupling, which is left out, splits a partly filled f shell, and may change the gap and this spectrum markedly.", "HSE06 can hold up moments and open a false gap in a compound that is really a metal, as many with one d electron or a mixed valence are.", "The onsets share the error of HSE06's gap. We have no test on such magnets, and in our tests on four magnetic dioxides of actinides HSE06 missed the measured gap by 0.3 eV on average.", "The remaining notes are on the crystal's structure and ground state.", "Nearly all the compounds of Am from which the hull is built are copies of like elements' compounds, so a missing competing phase is likelier than usual.", "A partly filled 5f shell has several states in r²SCAN, and a calculation can end in one that is up to 0.1 eV per atom above the lowest, with another gap and another ranking of the magnetic orders. In our tests against measurement, r²SCAN bound trivalent americium too weakly, by about 0.8 eV for each Am atom, and tetravalent by 0.4. So it can make americium divalent where it really isn't.", "The ground state's moments on americium are the spins alone, without the orbital moments that spin–orbit coupling brings. In trivalent americium, the usual kind, the orbital moment cancels the spin, so americium may really have no moment.", "r²SCAN puts the filled 5f levels of americium too high and the empty ones too low, so the real gap may be much wider than r²SCAN's, as it was by 1.5 to 2 eV in our tests of three dioxides.", "r²SCAN+U can choose the wrong magnetic order, or give one to a crystal that really has none."], "caution": "Some of these results are doubtful; see the notes after them.", "structure": {"cell": {"a": 5.565, "b": 7.787, "c": 5.455}, "sites": [["Fe", "4a", 0, 0, 0], ["Am", "4c", 0.0432, 0.25, 0.4965], ["O", "4c", 0.477, 0.25, 0.5783], ["O", "8d", 0.1914, 0.5379, 0.6912]], "relaxed_in": "r²SCAN+U (U = 2.5 eV on Fe)", "starting_structure": "a guess, made by putting other elements into another crystal's structure, with its cell estimated from like compounds, by learned potentials and a fit to DFT's volumes"}, "values": {"refractive_index_at_long_wavelengths": 2.31, "electronic_permittivity": 5.35, "refractive_index_at_589_nm": 2.44, "refractive_index_at_589_nm_by_polarisation": {"along a": 2.4, "along b": 2.5, "along c": 2.43}, "birefringence_at_long_wavelengths": 0.067, "birefringence_at_589_nm": 0.103, "abbe_number": 9.6, "onset_of_direct_absorption_at_1_per_μm_eV": 2.92, "onset_above_band_gap_eV": 0.16, "onset_of_direct_absorption_at_10_per_μm_eV": 3.09, "direct_absorption_at_589_nm_per_μm": 0, "efficiency_of_an_ideal_solar_cell_0.5_μm_thick_by_direct_absorption_percent": 5.4}, "ground_state": {"method": "r²SCAN+U", "program": "dft", "energy_above_hull_meV_per_atom": 16, "magnetic_order": "ferrimagnetic"}, "notes_on_the_results": {"notes": ["Every transition is moved up by 2.41 eV, which makes the least direct gap 2.85 eV, as in HSE06. The band gap in HSE06 is 2.76 eV, and without phonons nothing is absorbed between the two.", "The transition across r²SCAN+U's least direct gap, at Γ, is forbidden or nearly so: its Kane energy 2|p|²/m is under 0.01 eV. No transition at that point up to 3.0 eV higher has a mean Kane energy of 1 eV.", "Some polarisation reaches 1 per μm at 2.90 eV, and at 2.99 eV all of them do, a spread of 0.09 eV. By axis, it is first reached at 2.99 eV along a, 2.90 eV along b and 2.97 eV along c.", "Up to 10 eV, the mean ε₂, smoothed by 0.1 eV, has peaks of 5.3 at 3.3 eV, 2.0 at 4.3 eV, 3.3 at 5.8 eV and 7.0 at 6.8 eV.", "Sunlight (AM1.5G) offers 3.4 mA/cm² above the band gap of 2.76 eV, of which a film 500 nm thick on a mirror, with no reflection at its front, absorbs 2.4 by direct transitions. With only the radiative loss of a perfect absorber with that gap, a film's efficiency would be 5.4%. That is as uncertain as the absorption near the edge.", "The shift exceeds the gap that it corrects, so the strength of the absorption near the edge is uncertain. Where that absorption is strong, the index is uncertain too, even at long wavelengths. In a magnet one shift for all transitions is crude, and those within an ion's own shell, which colour many such crystals, are missing. Its magnetic order, with its orbitals, has less symmetry than the given structure, and so adds to any difference between polarisations. Domains, or warmth, would average that part out. With Am, spin–orbit coupling could lower the edge by anything from almost nothing to about 1.2 eV, and no value from this spectrum is corrected for that. If p, d or f levels of Am form a band edge, spin–orbit coupling mixes them, which can brighten a weak or forbidden transition, though not one that parity forbids, and can shrink the spread between polarisations. r²SCAN+U misplaces the f levels of Am, so the transitions from or to them are unreliable.", "The order of its spins splits polarisations that the given structure makes alike, so the spread of the onsets is unsure, and the birefringence may owe something to that order.", "The remaining notes are on the crystal's structure and ground state.", "The lowest calculated mixture of competing phases rests on the fitted energy of Fe, with which that metal's compounds are usually off by 0.1 eV for each of its atoms, and seldom by over 0.3. Alloys and other metal-rich compounds of Fe are left out in r²SCAN+U, and one of them might lower the mixture."]}, "run_times": {"this_property": ["HSE06 single point with band energies, 2 runs (20 atoms, 36 k-points, bands at 6 k-points, spin-polarised): 10 to 12 min each on 16 vCPUs (Intel Xeon).", "PBEsol+U single point, 2 runs (20 atoms, 12 k-points, spin-polarised): 20 to 26 s each on 4 vCPUs (Intel Xeon).", "PBEsol+U search for the lowest filling of the orbitals (20 atoms, 12 k-points, spin-polarised, light settings): 3.0 min on 4 vCPUs (Intel Xeon).", "r²SCAN+U single point with independent-particle optics, 2 runs (20 atoms, 168 k-points, spin-polarised): 2.4 min (1 k-point for the optics, 91 empty bands) and 32 min (123 empty bands, k·p interpolation between the k-points) on 16 vCPUs (Intel Xeon).", "Together these used 15 vCPU-hours."]}}